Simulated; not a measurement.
{"formula": "Gd3Ni5Al19", "space_group": "Cmcm", "property": "relaxed structure and formation energy", "method": {"name": "r²SCAN", "program": "dft", "known_error": "On alloys and other crystals with few anions or none in our tests, it missed measured formation enthalpies by 0.05 eV per atom and volumes by 1.5% on average. Its competing phases and elements may have used any of our builds. Put on one zero, their energies agreed within 0.13 meV per atom in nine of ten, but about one magnetic run in fifty ended in another state."}, "notes": ["A learned potential took the relaxation's first steps, and DFT finished it. No distortion of lower symmetry was looked for, except any that an order of spins or orbitals brings, so the crystal may be unstable against one.", "The hull is built from a list of measured and predicted phases of these elements, in the same method. Most of those were relaxed by a learned potential and then loosely by DFT, which in a few left the potential's cell as it was.", "In our tests the cohesive energies of 22 transition metals missed by 0.4 eV per atom on average, and a compound carries its elements' errors in proportion.", "The states at the Fermi level are averaged over about 0.1 eV.", "A label such as Gd1 counts that element's sites, in the structure's order.", "The formation energy is relative to ferromagnetic hcp Gd, ferromagnetic fcc Ni and fcc Al.", "Our list of phases has no other structure of this formula, so none was compared.", "r²SCAN can choose the wrong magnetic order in a metal."], "caution": "Some of these results are doubtful; see the notes after them.", "values": {"formation_energy_eV_per_atom": -0.522, "energy_above_hull_meV_per_atom": 4, "cohesive_energy_eV_per_atom": 4.36, "band_gap_eV": 0.0, "states_at_fermi_level_per_eV_per_atom": 0.25, "unenhanced_sommerfeld_coefficient_mJ_per_K2_per_mol_of_atoms": 0.58, "density_g_per_cm3": 4.88, "volume_Å3_per_atom": 16.11, "magnetic_order": "antiferromagnetic", "kind_of_order_is_decided_in_this_method": false, "net_moment_μB_per_formula_unit": 0.0, "dimensions_of_bonding": 3, "is_polar": false, "nearest_neighbours_Å": {"Ni–Al": 2.35, "Al–Al": 2.59, "Gd–Al": 3.05}, "neighbours": {"Gd1 and Gd2": "13 Al at 3.05 to 3.36 Å and 2 Ni at 3.23 Å", "Ni1": "7 Al (1 at 2.35, 2 at 2.43 and 4 at 2.46 Å) and 2 Gd at 3.23 Å", "Ni2": "8 Al at 2.36 to 2.54 Å and 2 Gd at 3.23 Å", "Ni3": "10 Al (9 at 2.40 to 2.74 and 1 at 3.08 Å)", "Al1": "1 Ni at 2.35 Å, 8 Al (4 at 2.87 and 4 at 3.03 Å) and 3 Gd (1 at 3.10 and 2 at 3.12 Å) [distorted cuboctahedron]", "Al2": "3 Ni (1 at 2.51 and 2 at 2.52 Å), 7 Al at 2.70 to 3.04 Å and 2 Gd at 3.06 Å", "Al3": "2 Ni at 2.46 Å, 7 Al at 2.59 to 3.18 Å and 3 Gd (2 at 3.05 and 1 at 3.29 Å)", "Al4": "3 Ni (1 at 2.36 and 2 at 2.47 Å) and 7 Al at 2.67 to 3.02 Å", "Al5": "8 Al at 2.67 to 2.96 Å, 2 Ni at 2.74 Å and 2 Gd at 3.11 and 3.25 Å", "Al6": "3 Ni (2 at 2.38 and 1 at 2.54 Å), 7 Al (6 at 2.59 to 2.75 and 1 at 3.15 Å) and 1 Gd at 3.07 Å", "Al7": "8 Al at 2.84 to 3.18 Å and 4 Gd (2 at 3.10 and 2 at 3.11 Å) [cuboctahedron]", "Al8": "2 Ni at 2.45 and 2.46 Å, 8 Al at 2.70 to 3.15 Å and 2 Gd at 3.12 Å", "Al9": "4 Ni (1 at 2.40, 2 at 2.52 and 1 at 3.08 Å), 6 Al at 2.64 to 2.81 Å and 1 Gd at 3.22 Å", "Al10": "2 Ni at 2.43 and 2.44 Å (155° apart), 7 Al (2 at 2.74, 2 at 2.82 and 3 at 3.04 Å) and 3 Gd (2 at 3.14 and 1 at 3.36 Å)"}, "lowest_mixture_of_other_formulas": [{"formula": "GdNi3Al9", "space_group": "R32", "share_of_atoms": 0.802, "formation_energy_eV_per_atom": -0.543, "structure_is_from": "the Materials Project"}, {"formula": "GdAl3", "space_group": "P6_3/mmc", "share_of_atoms": 0.198, "formation_energy_eV_per_atom": -0.454, "structure_is_from": "the Materials Project"}], "energy_above_that_mixture_meV_per_atom": 4}, "measured": ["Measured at an unlisted temperature: a = 4.089 Å, b = 15.993 Å and c = 27.092 Å (Gladyshevskii et al., Journal of Solid State Chemistry 100, 9, 1992; COD 1523711). The relaxed volume is 1.8% smaller. In the measured cell, the relaxed fractional coordinates put every atom within 0.04 Å of its measured place.", "Measured: volume 16.41 Å³/atom (diffraction)."], "structure": {"cell": {"a": 4.062, "b": 15.912, "c": 26.913}, "sites": [["Gd", "4c", 0, 0.1113, 0.25], ["Gd", "8f", 0, 0.3333, 0.1351], ["Ni", "4c", 0, 0.4536, 0.25], ["Ni", "8f", 0, 0.1592, 0.542], ["Ni", "8f", 0, 0.4467, 0.5835], ["Al", "4c", 0, 0.3059, 0.25], ["Al", "8f", 0, 0.036, 0.6001], ["Al", "8f", 0, 0.0787, 0.7018], ["Al", "8f", 0, 0.0965, 0.0375], ["Al", "8f", 0, 0.1292, 0.135], ["Al", "8f", 0, 0.2659, 0.0283], ["Al", "8f", 0, 0.2779, 0.693], ["Al", "8f", 0, 0.292, 0.5879], ["Al", "8f", 0, 0.432, 0.0305], ["Al", "8f", 0, 0.4659, 0.6735]], "relaxed_in": "r²SCAN", "before_relaxation": {"source": "a measured one from the Crystallography Open Database", "space_group": "Cmcm", "cell": {"a": 4.089, "b": 15.993, "c": 27.092}, "sites": [["Gd", "4c", 0, 0.1129, 0.25], ["Gd", "8f", 0, 0.334, 0.1352], ["Ni", "4c", 0, 0.4551, 0.25], ["Ni", "8f", 0, 0.1592, 0.5421], ["Ni", "8f", 0, 0.4463, 0.5841], ["Al", "4c", 0, 0.3074, 0.25], ["Al", "8f", 0, 0.0366, 0.6008], ["Al", "8f", 0, 0.0786, 0.7017], ["Al", "8f", 0, 0.0945, 0.0374], ["Al", "8f", 0, 0.13, 0.1349], ["Al", "8f", 0, 0.2659, 0.0285], ["Al", "8f", 0, 0.276, 0.6933], ["Al", "8f", 0, 0.2912, 0.5886], ["Al", "8f", 0, 0.4324, 0.0309], ["Al", "8f", 0, 0.4643, 0.6739]]}}, "notes_on_the_results": {"notes": ["The relaxed crystal is itself among the listed phases, and the Materials Project or the COD lists a sample in its space group.", "The magnetic order is undecided, since the lowest states are too close to rank with confidence."]}, "run_times": {"relaxation_and_ground_state": ["The learned potential PET-OMat, first guess at the structure, which DFT may not use (54 atoms): 10 s on 4 vCPUs (Intel Xeon).", "r²SCAN single point, 21 runs (spin-polarised): from 26 s (54 atoms, 20 k-points) to 4.7 min (108 atoms, 48 k-points) on 16 vCPUs, summing to 33 min.", "r²SCAN relaxation (54 atoms, 48 k-points, spin-polarised, 5 steps): 66 s on 16 vCPUs (AMD EPYC).", "r²SCAN single point with band energies (108 atoms, 48 k-points, bands at 57 k-points, spin-polarised): 3.8 min on 16 vCPUs (AMD EPYC).", "Together these used 10 vCPU-hours."]}}